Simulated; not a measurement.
{"formula": "Mn5V2O8(OH)4", "space_group": "C2/m", "property": "magnetic ordering temperature, exchange couplings and magnons", "method": {"name": "r²SCAN+U (U = 1.7 eV on Mn and 1 eV on V) fit to collinear orders' energies, with a classical Monte Carlo", "program": "The DFT code and UppASD 6.0.2", "known_error": "On oxides and fluorides with a U it was mostly too low, and came within a quarter of the measured ordering temperature for 7 of 9 in our first test but only 1 of 11 in a second, where it gave 0.1 to 2 times the measured one, and it was far too high for a ferromagnetic iodide."}, "notes": ["These values belong to the calculated collinear order, which may well not be the real one, and another order would have others.", "The couplings are from the energies of collinear orders, with the relaxed crystal held. 24 runs were made, in cells of up to 46 atoms. The k-meshes have 20 to 40 points.", "The Curie–Weiss temperature is much rougher than an ordering temperature, and can have the wrong sign where couplings compete.", "A coupling's neighbours are the number of such pairs that an atom of its first site has, on average.", "With the same couplings, quantum spins S would have mean-field and Curie–Weiss temperatures (S + 1)/S times as large as these classical ones.", "With a U the couplings and magnons may still be too strong. Classical spins order too low, which can hide that in the temperature.", "An element's sites are numbered as they come in the structure.", "The remaining notes are on the crystal's structure and ground state.", "In our tests on oxides of divalent Mn or Ni, the gap in r²SCAN with a U was mostly too narrow, by up to 1.8 eV.", "r²SCAN+U can choose the wrong magnetic order, or give one to a crystal that really has none."], "structure": {"cell": {"a": 9.624, "b": 9.55, "c": 5.363, "beta": 97.79}, "sites": [["Mn", "2a", 0, 0, 0], ["Mn", "4g", 0, 0.3486, 0], ["Mn", "4h", 0, 0.1833, 0.5], ["V", "4i", 0.3101, 0, 0.4492], ["O", "4i", 0.1272, 0, 0.3859], ["O", "4i", 0.3763, 0, 0.1656], ["O", "8j", 0.1074, 0.1754, 0.8646], ["O", "8j", 0.1332, 0.3545, 0.3761], ["H", "8j", 0.206, 0.1726, 0.8459]], "relaxed_in": "r²SCAN+U (U = 1.7 eV on Mn and 1 eV on V)", "starting_structure": "a calculated one from the Materials Project"}, "values": {"neel_temperature_K": 43, "mean_field_temperature_K": 148, "curie_weiss_temperature_K": -107, "model_keeps_the_order": null, "magnon_bandwidth_meV": null, "mean_spins_with_what_they_induce_μB": {"Mn1": 5.0, "Mn2": 5.0, "Mn3": 5.0}, "chief_couplings": [{"pair": "Mn2–Mn2", "distance_Å": 2.89, "neighbours": 1, "spins": "opposed", "J_meV": -31.2}, {"pair": "Mn2–Mn2", "distance_Å": 5.17, "neighbours": 2, "spins": "half opposed", "J_meV": 0.7}, {"pair": "Mn2–Mn3", "distance_Å": 3.11, "neighbours": 2, "spins": "opposed", "J_meV": -7.6}, {"pair": "Mn2–Mn3", "distance_Å": 5.19, "neighbours": 2, "spins": "half opposed", "J_meV": 0.34}, {"pair": "Mn2–Mn3", "distance_Å": 5.21, "neighbours": 2, "spins": "parallel", "J_meV": -0.34}, {"pair": "Mn2–Mn3", "distance_Å": 5.74, "neighbours": 2, "spins": "opposed", "J_meV": -0.6}, {"pair": "Mn2–Mn3", "distance_Å": 5.83, "neighbours": 2, "spins": "half opposed", "J_meV": 0.6}, {"pair": "Mn1–Mn3", "distance_Å": 3.2, "neighbours": 4, "spins": "opposed", "J_meV": -3.1}, {"pair": "Mn1–Mn3", "distance_Å": 6.0, "neighbours": 4, "spins": "half opposed", "J_meV": 0.41}, {"pair": "Mn1–Mn2", "distance_Å": 3.33, "neighbours": 2, "spins": "parallel", "J_meV": 0.38}, {"pair": "Mn3–Mn3", "distance_Å": 3.5, "neighbours": 1, "spins": "parallel", "J_meV": 1.1}]}, "measured": ["Measured: Néel temperature 57 K (reppiaite, canted antiferromagnetic ordering).", "Measured: Néel temperature 57 K (reppiaite, canted antiferromagnetic order)."], "ground_state": {"method": "r²SCAN+U", "program": "dft", "energy_above_hull_meV_per_atom": 0, "magnetic_order": "antiferromagnetic"}, "notes_on_the_results": {"notes": ["They are fitted to E = −Σ J e·e over pairs of unit vectors, so a positive J favours parallel spins. There are 16 couplings, out to 6.0 Å, which take in those of longer bonds. Of the couplings, 5 are too small to tell from none, and taken as none. The fit misses the energies by 0.21 meV per spin, where those energies span 32 meV per spin.", "All of one atom's couplings add up to: Mn1 +13.0, Mn2 +47.2, Mn3 +22.9 meV. In such a sum each counts as positive where it favours this order. In the model, parallel spins lie 29 meV per spin above this order, with the structure held.", "Cooled in UppASD, the model ends in a spiral or canted state, 0.07 meV per spin below this order. That gain is 0.5% of the cooled state's energy. In that state the Mn2–Mn3 pairs at 5.83 Å that are opposed in this order have a mean cosine of +0.16, and the Mn2–Mn3 pairs at 5.83 Å that are parallel in this order have a mean cosine of +0.16. The gain is under twice what the fit misses its own energies by, so it doesn't show which state is really lower.", "In a classical Monte Carlo (UppASD) the cooled state orders at 43 K, against 148 K in mean field. That state isn't the collinear order that was calculated, but is nearly level with it and has no net moment either, so its temperatures are taken for the crystal's."]}, "run_times": {"this_property": ["r²SCAN+U single point, 18 runs (46 atoms, spin-polarised): from 18 s (20 k-points) to 47 s (24 k-points) on 16 vCPUs (Intel Xeon), summing to 8.8 min.", "r²SCAN+U single point, 6 runs (23 atoms, 40 k-points, spin-polarised): 33 to 48 s each on 4 vCPUs (Intel Xeon), summing to 3.8 min.", "UppASD, classical Heisenberg Monte Carlo temperature scan with the model's ground state (10 spins and 68 couplings per cell, supercells of some thousands of spins): 24 s on 16 vCPUs (AMD EPYC).", "Together these used 2.7 vCPU-hours."]}}